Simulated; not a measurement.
{"property": "core-level binding energies and their shifts (XPS)", "surface": "dried amorphous SiO₂, with strained, exposed Si and 1.4 free OH per nm²", "species": "Si(nPr)Cl3 (trichloro(propyl)silane), after a reaction on the surface. It is split into C3H7Cl2Si (bonded to the surface's O) and Cl (bonded to the surface's Si). Within the adsorbate 1 Si–Cl bond opened. Within the slab 1 Si–O bond opened.", "series": ["Core levels of the products of the adsorption of Si(nPr)Cl3 on amorphous SiO₂, changing how the surface is ended"], "slab": "The slab was cut from a glass that the learned potential PET-MAD-S 1.6 quenched from the melt, and that r²SCAN+rVV10 relaxed to zero stress. Its lower part is held, and the cut bonds there are capped with H or OH. That potential chose which silanols to condense, and annealed the top, and r²SCAN+rVV10 then chose among several forms. Here its cell has 58 O, 30 Si, 15 H, 3 C and 3 Cl in all, on 1.45 nm², which makes 0.69 of the added species per nm². This is one patch of 1.5 nm² of one glass, whose sites differ from each other and from other patches'. It has strained small rings, and hollows about 5 Å deep. Its two silanols are a vicinal pair, with no hydrogen bond. One top Si is strongly flattened, and may be unusually reactive. The clean face is metastable, as a rearranged form of a slab of 95 atoms lies about 2.4 eV lower in r²SCAN+rVV10.", "definition": "A binding energy is the energy that takes one electron out of that atom's core shell, with the other electrons relaxed and the nuclei held, as in the main line of an X-ray photoelectron spectrum (XPS). It counts from the clean face's vacuum level, with the substrate's own lines held where they are on the clean face, as spectra are aligned in practice. A measured spectrum counts from the sample's Fermi level, and so lies several eV lower, so it's the distances between the lines here, the substrate's included, that compare with one. A shift is this line less the other, so that a positive one is a higher binding energy. Its initial-state part is the change in the depth of the shell's Kohn–Sham level without a hole, and its final-state part is the rest, which is negative where the hole is better screened. Satellites, multiplets and vibrations are left out.", "method": "Plane-wave PAW DFT in VASP 6.6.1, in r²SCAN, HSE06 and PBEsol, all on that one structure, with a cutoff of 450 eV, real-space projectors, Gaussian smearing of 0.05 eV, the Γ point, and the Coulomb kernel cut off across the vacuum. The PAW files are O, Si_GW, H, C and Cl_GW. Each energy is the difference of two self-consistent total energies, with and without the hole (ΔSCF). The hole is spherical and has no spin, and the rest of the core is frozen. The runs have no spin. The electron leaves the slab. Our own classical correction turns the thin slab, with a hole in every cell, into a thick solid with one hole. It treats the hole as a charge in a layered dielectric (after Komsa and Pasquarello, Phys. Rev. Lett. 110, 095505, 2013), whose permittivity is the slab's own answer to a field in r²SCAN. With a hole the bands' fillings are held, with few or no empty bands, so VASP's warnings of too few bands and of their order are expected. The energy is minimised until a step gains under 3 meV, or for at most 16 steps (twice, if those still gain over 30), in PBEsol from the ground state's orbitals, and then in each other functional from the last one's. That aims at the state which grows out of the ground state, though where the hole pulls an empty level down, electrons can drift into it. Charges are Bader's, from critic2, and count the hole's own. They're only a rough guide to a shift, since a hole makes its atom's basin swell, and the border between two atoms of one element moves easily. So a species' gain of Bader electrons overstates what the hole draws from the slab, most of all where its atom is bonded to the surface. A bond here is a distance within about 0.4 Å of the sum of two covalent radii. For H that is 0.3 Å, so a line's fragment may be named without an H that bridges to the surface.", "scale": "The calculation gives only differences, so each functional is made to match one measured line of each element, which no shift depends on: Si 2p3/2 at 107.1 eV in SiH4 gas (our estimate from the 107.3 eV that Ozaki et al., 2016 give for Si 2p, which we take for the doublet's centre); Cl 2p3/2 at 207.39 eV in HCl gas (as given by Beach, 1985); C 1s at 290.84 eV in CH4 gas (as given by Wang and Chong, 2025); O 1s at 539.9 eV in H2O gas (as given by Ozaki et al., 2016).", "known_errors": "Our lab check was on OH, water and small molecules on oxides, half of them on TiO₂. r²SCAN missed 14 measured shifts between two lines of one element in one sample by 0.30 eV on average, or 11% of their mean size (HSE06 by 0.31 eV and PBEsol by 0.29 eV), and by 1.1 at most, and had the right sign in 14 of the 14 of 0.2 eV or more. It missed 4 distances between lines of unlike elements by 0.34 eV on average, or 0.16% (HSE06 by 0.26 eV and PBEsol by 0.53 eV), and by 0.5 at most. That met our own marks. It had no case like this one, with such a species on this sort of substrate, so these values' errors may be larger. On the molecules by which we chose the PAW files, r²SCAN's shifts differed on average from those of all-electron PySCF, whose whole core relaxes, by 0.18 eV for Si (7%; 6 molecules; 0.11 eV in the final-state part alone), 0.09 eV for Cl (3%; 7 molecules; 0.03 eV in the final-state part alone), 0.05 eV for C (1%; 10 molecules; 0.03 eV in the final-state part alone) and 0.03 eV for O (2%; 8 molecules; 0.05 eV in the final-state part alone). In tests on a few insulators and semiconductors, a line moved by 0.03 eV on average and 0.16 at most with the holes twice as far apart, at the same coverage (21 holes, in PBEsol); by 0.03 eV on average and 0.10 at most with a thicker slab (9 holes, in PBEsol); by 0.01 eV on average and 0.08 at most with a finer k-mesh (15 holes, in PBEsol); by 0.03 eV on average and 0.13 at most with a cutoff of 600 eV and exact projectors (9 holes, in r²SCAN). Between our thin slabs of one compound, the distance of the substrate's own lines from each other varies by up to about 0.4 eV (0.7 in SrTiO₃). No shift of a surface species from a free molecule was checked against measurements, and such a one also has the error of the face's vacuum level. The lines are for this coverage, and include the field of the species in the other cells. In three PBEsol tests outside metals, a quarter of the coverage moved a line by 0.14 to 0.37 eV, or 14 to 27% of the species' change to the vacuum level. A line also depends on its structure: bonds 0.02 Å shorter moved one molecule's Hf 4f by 0.22 eV.", "substrate": {"about": "Its own lines are of a hole on one atom near the clean slab's middle, which is only 5 Å under its outermost atoms, moved by their initial-state shifts to the mean of that element's atoms there.", "binding_energy_eV": {"Si 2p3/2": {"r²SCAN": 108.81, "HSE06": 108.85, "PBEsol": 108.57}, "O 1s": {"r²SCAN": 538.17, "HSE06": 538.16, "PBEsol": 538.18}}, "standard_deviation_of_those_atoms'_levels_in_r²SCAN_eV": {"Si": 0.18, "O": 0.16}, "electronic_permittivity_in_the_slab's_middle_in_r²SCAN": 2.3, "change_of_the_vacuum_level_from_the_clean_face's_in_r²SCAN_eV": -0.24}, "lines": [{"line": "Si 2p3/2", "atom": "Si1", "which_is": "Si in C3H7Cl2Si, bonded to C and 2 Cl, and to O of the surface", "atoms_like_it_with_itself": 1, "bond_lengths_ang": {"C": [1.84], "Cl": [2.05, 2.06], "surface O": [1.61]}, "height_over_the_clean_face's_outermost_heavy_atom_ang": 0.5, "binding_energy_eV": {"r²SCAN": 108.34, "HSE06": 108.41, "PBEsol": 108.17}, "shifts": [{"from": "the substrate's own line", "eV": {"r²SCAN": -0.47, "HSE06": -0.44, "PBEsol": -0.4}, "initial-state_part_in_r²SCAN_eV": -0.07, "final-state_part_in_r²SCAN_eV": -0.4}, {"from": "free Si(nPr)Cl3's Si bonded to C and 3 Cl", "eV": {"r²SCAN": -0.56, "HSE06": -0.56, "PBEsol": -0.59}, "initial-state_part_in_r²SCAN_eV": -0.02, "final-state_part_in_r²SCAN_eV": -0.54}], "in_r²SCAN": {"bader_charge_without_and_with_the_hole_e": [2.94, 2.41], "species'_gain_of_bader_electrons_with_the_hole": 0.22, "correction_for_the_hole's_images_already_included_eV": 2.43}}, {"line": "Cl 2p3/2", "atom": "Cl2", "which_is": "Cl, bonded to Si of the surface", "atoms_like_it_with_itself": 1, "bond_lengths_ang": {"surface Si": [2.04]}, "height_over_the_clean_face's_outermost_heavy_atom_ang": 0.3, "binding_energy_eV": {"r²SCAN": 206.06, "HSE06": 206.07, "PBEsol": 206.02}, "shifts": [{"from": "free Si(nPr)Cl3's Cl bonded to Si", "eV": {"r²SCAN": -0.09, "HSE06": -0.07, "PBEsol": -0.1}, "initial-state_part_in_r²SCAN_eV": 0.47, "final-state_part_in_r²SCAN_eV": -0.56}], "in_r²SCAN": {"bader_charge_without_and_with_the_hole_e": [-0.76, 0.04], "species'_gain_of_bader_electrons_with_the_hole": 0.18, "correction_for_the_hole's_images_already_included_eV": 2.33}}, {"line": "C 1s", "atom": "C3", "which_is": "C in C3H7Cl2Si, bonded to 2 H, C and Si", "atoms_like_it_with_itself": 1, "bond_lengths_ang": {"H": [1.1, 1.1], "C": [1.53], "Si": [1.84]}, "height_over_the_clean_face's_outermost_heavy_atom_ang": 1.8, "binding_energy_eV": {"r²SCAN": 290.11, "HSE06": 290.17, "PBEsol": 290.17}, "shifts": [{"from": "free Si(nPr)Cl3's C bonded to 2 H, C and Si", "eV": {"r²SCAN": -0.5, "HSE06": -0.5, "PBEsol": -0.53}, "initial-state_part_in_r²SCAN_eV": 0.12, "final-state_part_in_r²SCAN_eV": -0.62}], "in_r²SCAN": {"bader_charge_without_and_with_the_hole_e": [-0.72, -1.41], "species'_gain_of_bader_electrons_with_the_hole": 0.09, "correction_for_the_hole's_images_already_included_eV": 2.53}}, {"line": "Cl 2p3/2", "atom": "Cl4", "which_is": "Cl in C3H7Cl2Si, bonded to Si", "atoms_like_it_with_itself": 2, "bond_lengths_ang": {"Si": [2.06]}, "hydrogen_bonds": ["accepted from O, 2.49 Å from the H"], "height_over_the_clean_face's_outermost_heavy_atom_ang": 1.2, "binding_energy_eV": {"r²SCAN": 205.74, "HSE06": 205.73, "PBEsol": 205.7}, "shifts": [{"from": "free Si(nPr)Cl3's Cl bonded to Si", "eV": {"r²SCAN": -0.41, "HSE06": -0.41, "PBEsol": -0.43}, "initial-state_part_in_r²SCAN_eV": 0.24, "final-state_part_in_r²SCAN_eV": -0.65}], "in_r²SCAN": {"bader_charge_without_and_with_the_hole_e": [-0.75, 0.03], "species'_gain_of_bader_electrons_with_the_hole": 0.1, "correction_for_the_hole's_images_already_included_eV": 2.45}}, {"line": "C 1s", "atom": "C5", "which_is": "C in C3H7Cl2Si, bonded to 2 H and 2 C", "atoms_like_it_with_itself": 1, "bond_lengths_ang": {"H": [1.09, 1.09], "C": [1.52, 1.53]}, "height_over_the_clean_face's_outermost_heavy_atom_ang": 3.1, "binding_energy_eV": {"r²SCAN": 290.63, "HSE06": 290.67, "PBEsol": 290.65}, "shifts": [{"from": "free Si(nPr)Cl3's C bonded to 2 H and 2 C", "eV": {"r²SCAN": -0.38, "HSE06": -0.37, "PBEsol": -0.4}, "initial-state_part_in_r²SCAN_eV": 0.15, "final-state_part_in_r²SCAN_eV": -0.53}], "in_r²SCAN": {"bader_charge_without_and_with_the_hole_e": [0.07, -1.06], "species'_gain_of_bader_electrons_with_the_hole": 0.08, "correction_for_the_hole's_images_already_included_eV": 2.65}}, {"line": "C 1s", "atom": "C6", "which_is": "C in C3H7Cl2Si, bonded to 3 H and C", "atoms_like_it_with_itself": 1, "bond_lengths_ang": {"H": [1.09, 1.09, 1.09], "C": [1.52]}, "height_over_the_clean_face's_outermost_heavy_atom_ang": 4.2, "binding_energy_eV": {"r²SCAN": 290.44, "HSE06": 290.46, "PBEsol": 290.44}, "shifts": [{"from": "free Si(nPr)Cl3's C bonded to 3 H and C", "eV": {"r²SCAN": -0.34, "HSE06": -0.34, "PBEsol": -0.37}, "initial-state_part_in_r²SCAN_eV": 0.12, "final-state_part_in_r²SCAN_eV": -0.46}], "in_r²SCAN": {"bader_charge_without_and_with_the_hole_e": [-0.07, -1.07], "species'_gain_of_bader_electrons_with_the_hole": 0.07, "correction_for_the_hole's_images_already_included_eV": 2.74}}, {"line": "Si 2p3/2", "atom": "Si7", "which_is": "surface Si bonded to 3 O, and to Cl of the species", "atoms_like_it_with_itself": 1, "bond_lengths_ang": {"O": [1.61, 1.61, 1.62], "species Cl": [2.04]}, "height_over_the_clean_face's_outermost_heavy_atom_ang": -1.5, "binding_energy_eV": {"r²SCAN": 109.17, "HSE06": 109.23, "PBEsol": 108.92}, "shifts": [{"from": "the substrate's own line", "eV": {"r²SCAN": 0.36, "HSE06": 0.38, "PBEsol": 0.35}, "initial-state_part_in_r²SCAN_eV": 0.49, "final-state_part_in_r²SCAN_eV": -0.13}], "in_r²SCAN": {"bader_charge_without_and_with_the_hole_e": [3.17, 3.25], "correction_for_the_hole's_images_already_included_eV": 2.24}}, {"line": "O 1s", "atom": "O8", "which_is": "surface O bonded to Si, and to Si of the species", "atoms_like_it_with_itself": 1, "bond_lengths_ang": {"Si": [1.62], "species Si": [1.61]}, "height_over_the_clean_face's_outermost_heavy_atom_ang": -0.8, "binding_energy_eV": {"r²SCAN": 538.01, "HSE06": 537.97, "PBEsol": 538.0}, "shifts": [{"from": "the substrate's own line", "eV": {"r²SCAN": -0.16, "HSE06": -0.18, "PBEsol": -0.18}, "initial-state_part_in_r²SCAN_eV": 0.04, "final-state_part_in_r²SCAN_eV": -0.2}], "in_r²SCAN": {"bader_charge_without_and_with_the_hole_e": [-1.62, -0.92], "correction_for_the_hole's_images_already_included_eV": 2.33}}], "agreement_of_the_functionals": {"shifts_whose_sign_they_agree_on": 8, "shifts_whose_sign_they_disagree_on": 0, "other_shifts_within_0.1_eV_of_zero_in_one_or_more": 1, "their_mean_span": "0.03 eV, or 9% of the shifts' mean size"}, "clean_face's_top_atoms'_binding_energies_in_r²SCAN_eV": ["O bonded to H and Si, 0.3 Å deep: 538.64", "Si bonded to 4 O, 1.1 Å deep: 109.34", "O bonded to 2 Si, 1.6 Å deep: 537.91"], "structure": {"about": "In Å, with z along the outward normal. The atoms with lines are numbered, and the rest of the species and the slab's nearest atoms follow.", "cell_ang": [[12.048, 0.0, 0.0], [-0.184, 12.041, 0.0], [0.0, 0.0, 25.0]], "atoms": ["Si1 0.00 0.00 0.00", "Cl2 3.60 2.92 -0.27", "C3 0.38 1.23 1.32", "Cl4 -1.47 -1.29 0.63", "C5 0.96 0.65 2.61", "C6 1.26 1.74 3.64", "Si7 2.56 2.72 -2.01", "O8 -0.49 0.69 -1.37", "H 0.35 2.29 3.90", "H 1.98 2.46 3.24", "H 1.68 1.32 4.55", "H 1.88 0.10 2.39", "H 0.27 -0.07 3.04", "H 1.08 1.96 0.89", "H -0.55 1.77 1.52", "Cl 1.63 -1.15 -0.46", "O 3.14 3.80 -3.05", "O 1.03 3.16 -1.73", "O 2.78 1.21 -2.55", "Si -1.68 1.62 -1.97", "H -0.31 -3.11 -0.61", "O -3.07 0.94 -1.49", "O -1.62 1.50 -3.62", "O -1.45 3.15 -1.40", "Si 2.85 4.24 -4.58", "Si 3.80 0.44 -3.57", "O 0.47 0.03 -4.29", "H 4.18 5.99 -0.67", "Si -0.23 4.18 -1.86", "O 0.45 2.66 -4.51", "O 4.77 1.58 -4.14", "O 4.48 -2.60 -1.14", "O -0.34 -4.07 -0.73", "Si -0.41 1.31 -4.70", "O 2.24 -4.34 -1.39", "O 2.74 2.93 -5.52"]}, "run_times": ["the ground state of a slab in VASP, in PBEsol and then r²SCAN and then HSE06, with its answer to a field (109 atoms): 702 s on 16 vCPUs (Intel Xeon).", "a core hole of a slab in VASP, in PBEsol and then r²SCAN and then HSE06, 8 runs (109 atoms): 494 to 860 s each on 16 vCPUs (AMD EPYC, Intel Xeon)."]}